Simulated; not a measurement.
{"series": "on bare RuO₂(110): MMe₃ dissociates at its bond to Me", "what_changes": "the central atom M", "about": "These values are gathered from the members' own records, and the series may have further members that aren't given here. A pair of members is compared in the methods that have both. The methods disagree on it if two put it in opposite orders, each by more than any stated margin, and it's otherwise too close to tell if one is within that margin. Signs are counted likewise. A percentage is null where the mean size is within the margin. Agreement between methods doesn't show that they're right.", "quantities": [{"quantity": "the largest rise on the whole way from the reactants to the products, any desorption included, in eV", "methods_and_checks": ["Plane-wave PAW DFT on slabs in the DFT code, with no zero-point terms. A learned potential proposed the structures, r²SCAN+rVV10 converged them, and any other method is a single point on those. This sort of step missed our check against measurements. Against 10 barriers from the gas to the dissociation of H₂, CH₄ and NH₃ on elemental metals, derived from experiments, r²SCAN+rVV10 was off by 0.34 eV on average (55% of their mean size), and too low in 9. Of 24 differences over 0.3 eV between those cases, r²SCAN+rVV10 had the right sign in 24, and was off by 0.26 eV (35%) on average. Most of the references are for a rigid face, where ours relaxes. That of H₂ on Ru is on the way in from the gas, where ours is a later saddle. No precursor was checked. The methods' agreement is therefore also counted without them."], "members": [{"member": "Al (monomer)", "note": "No saddle was found. Its own record lists a doubt.", "r²SCAN+rVV10": 0.0}, {"member": "In", "note": "No saddle was found. Its own record lists a doubt.", "r²SCAN+rVV10": 0.0}]}, {"quantity": "the reaction energy, in eV", "methods_and_checks": ["Plane-wave PAW DFT on slabs in the DFT code, with no zero-point terms. A learned potential proposed the structures, r²SCAN+rVV10 converged them, and any other method is a single point on those. This sort of step missed our check against measurements. Against 10 barriers from the gas to the dissociation of H₂, CH₄ and NH₃ on elemental metals, derived from experiments, r²SCAN+rVV10 was off by 0.34 eV on average (55% of their mean size), and too low in 9. Of 24 differences over 0.3 eV between those cases, r²SCAN+rVV10 had the right sign in 24, and was off by 0.26 eV (35%) on average. Most of the references are for a rigid face, where ours relaxes. That of H₂ on Ru is on the way in from the gas, where ours is a later saddle. No precursor was checked. The methods' agreement is therefore also counted without them."], "members": [{"member": "Al (monomer)", "note": "Its own record lists a doubt. The program warned of one of its states in RPBE.", "r²SCAN+rVV10": -4.22, "rev-vdW-DF2": -3.81, "RPBE": -2.15}, {"member": "In", "note": "Its own record lists a doubt. The program warned of one of its states in rev-vdW-DF2 and RPBE.", "r²SCAN+rVV10": -3.19, "rev-vdW-DF2": -2.73, "RPBE": -1.02}], "agreement": {"margin": 0.03, "rev-vdW-DF2 against r²SCAN+rVV10": {"on_each_member's_sign": {"agree": 2, "disagree": 0}, "on_each_pair's_order": {"agree": 1, "disagree": 0}, "mean_difference": 0.435, "mean_absolute_difference_as_percent_of_the_mean_size": 11.7, "mean_absolute_difference_in_changes_between_members_as_percent_of_their_mean_size": 4.9}, "RPBE against r²SCAN+rVV10": {"on_each_member's_sign": {"agree": 2, "disagree": 0}, "on_each_pair's_order": {"agree": 1, "disagree": 0}, "mean_difference": 2.12, "mean_absolute_difference_as_percent_of_the_mean_size": 57.2, "mean_absolute_difference_in_changes_between_members_as_percent_of_their_mean_size": 9.7}}}]}